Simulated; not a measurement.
{"property": "hyperfine couplings of a paramagnetic defect, as ESR and ENDOR would see them", "host": "4H-SiC", "formula": "SiC", "defect": "Mg on a site of Si next to O on a site of C", "symbol": "Mg_Si–O_C", "charge": -1, "spin_S": "1/2", "lies_on": "the hexagonal site of C and the quasi-cubic site of Si", "method": "Every coupling is calculated by DFT, and not measured, in the plane-wave PAW program VASP 6.6.1 (a patched build), with the tensors as in Szász, Hornos, Marsman and Gali (Phys. Rev. B 88, 075202). Each is under its method's name: the screened hybrid HSE06; DD-PBE0, an unscreened hybrid with a share of 1/ε∞ = 0.151 of exact exchange (with ε∞ from r²SCAN in our DFT code); the meta-GGA r²SCAN; or the GGA PBEsol. With less exact exchange a trapped carrier tends to spread further. The cell has 160 sites, on r²SCAN's lattice from our DFT code, with the Γ point alone, a cutoff of 405 eV and the PAW files C, Mg_pv, O and Si_GW. The starting structure and the spin came from an earlier search over sites, shapes and spins, in r²SCAN and HSE06 in our DFT code. HSE06 relaxed it at that spin, aiming at forces under 0.05 eV/Å. Each method was then made self-consistent at that one structure and spin, from HSE06's orbitals. To show the one k-point's error, which is probably smaller in the hybrids, PBEsol was also run on a 2×2×2 Monkhorst–Pack mesh. The contact term includes VASP's perturbative term for the core's polarisation at C and O, which VASP finds with a GGA's potential in every method. It leaves out the frozen core's polarisation at Mg and Si. The calculation is scalar-relativistic, with no spin–orbit coupling, and so has no g shift and no orbital term. It has no vibrations either. Nuclear spins, moments and abundances are from EasySpin's table, after Stone (IAEA INDC(NDS)-0658 and 0650).", "lab_check": "For nuclei other than transition-metal guests' own, the method passed its check against 73 measured couplings of 45 centres: HSE06's median error in a coupling's size was 7%, with 65 within 30%. DD-PBE0's was 7%, r²SCAN's 10% and PBEsol's 19%. HSE06's median error in 16 measured quadrupole couplings' sizes was 8%, and 58 of 71 centres had the point group of their source's model. Signs weren't checked, and many of the measured values were read from abstracts or from others' tables. Another 8 measured centres have no finished calculation.", "known_error": "In tests in HSE06 on a few centres, the largest coupling of the atom with the most spin changed by up to 7% in a cell twice as large (5 centres, in SiC, AlN, Si₃N₄ and HfO₂), by up to 3% with a higher cutoff and finer grids (9 centres), and by under 1% when relaxed further (10). In the first two of those tests, weaker couplings changed by up to 11% and 6%. All of those were at the Γ point. For five more centres in smaller cells of InGaZnO₄, In₂O₃ and ZnO, three of them at a mean-value point, the higher cutoff and finer grids changed none by over 4%. In narrower gaps the spin reaches further, and the errors are larger: for Se⁺ in Si, in PBEsol, 512 sites on a mesh changed the nearest Si's coupling by about 20%, and a weaker one by over a factor of two. Each PAW file was tested on a few small radicals or free ions, against all-electron X2C in PySCF in the same functional, with the coupling's operator by our own code. Each isotope below has VASP's error in a for the worst test with s-like spin, and for the worst with pure p or d spin, whose a comes from polarisation alone, where there was such a test. Those errors are percentages of the all-electron HSE06 value, and a positive one lies on the side away from zero. With p or d spin, much of r²SCAN's and PBEsol's difference from HSE06 in a is this error in the core's treatment, so b and the atoms' spins compare the functionals more fairly. The field gradients weren't tested in that way. Quadrupole couplings of B, Zn, Ga, Ge and In may be somewhat off. Searching 61 defects again, with three times the random moves, found a lower state at 7 of their 183 stable charges (4%).", "definitions": "Couplings are for H = S·A·I, with the state's whole spin S, and include the sign of the isotope's magnetic moment. The isotropic part a is the contact term. The axial part b is half of the dipolar principal value of largest size, so an axial tensor has a + 2b along its axis and a − b across it. At g = 2, 28.0 MHz splits a line by 1 mT. Vzz is the electric field gradient's principal value of largest size, and η is |Vxx − Vyy|/|Vzz|. In the methods other than HSE06, b and Vzz are from the principal values whose axes lie nearest to HSE06's. An atom's spin is the net spin, in electrons, of all the space that is nearer to it than to any other atom, so a vacancy's is shared among its neighbours. The parts by angular momentum are those within its PAW sphere, which misses much of a diffuse orbital and can take in some of a neighbour's. Places are in Å from the defect's middle. They and the axes are in the Cartesian frame of the primitive cell below. A small v is a vacancy.", "structure_in_HSE06": {"in_words": "One Mg lies on a 4-fold site of Si, with 1 O at 2.05 Å and 3 C at 2.07 to 2.10 Å. One O lies 0.34 Å from a 4-fold site of C, with 2 Si at 1.75 Å and 1 Mg at 2.05 Å. Those two atoms are 2.05 Å apart.", "atoms_as_element_x_y_z_spin": ["Mg 0.00 1.01 0.19 0.00", "O 0.00 -1.01 -0.19 0.03", "Si 1.55 -1.68 0.28 0.00", "Si -1.55 -1.68 0.28 0.00", "C -1.70 2.01 -0.46 0.00", "C 1.70 2.01 -0.45 0.00", "C 0.00 1.03 2.29 0.00", "Si 0.00 -0.73 -2.76 0.35"]}, "spin_on_all_atoms_by_element": {"HSE06": {"C": 0.27, "Mg": 0.0, "O": 0.03, "Si": 0.7}, "DD-PBE0": {"C": 0.27, "Mg": 0.0, "O": 0.03, "Si": 0.69}, "r²SCAN": {"C": 0.27, "Mg": 0.0, "O": 0.03, "Si": 0.7}, "PBEsol": {"C": 0.3, "Mg": 0.0, "O": 0.03, "Si": 0.67}, "PBEsol on the mesh": {"C": 0.29, "Mg": 0.0, "O": 0.03, "Si": 0.67}}, "isotopes": {"¹⁷O": {"I": "5/2", "γ/2π_MHz/T": -5.774, "Q_barn": -0.0256, "natural_abundance_percent": 0.038, "tests_on_radicals": {"with s-like spin": {"all_electron_a_in_HSE06_MHz": -275, "VASP's_error_percent": {"HSE06": 3, "r²SCAN": 15, "PBEsol": 6}}, "with pure p spin": {"all_electron_a_in_HSE06_MHz": -58.8, "VASP's_error_percent": {"HSE06": 5, "r²SCAN": 69, "PBEsol": 19}}, "VASP's_error_in_b_in_HSE06_percent": 2}}, "²⁵Mg": {"I": "5/2", "γ/2π_MHz/T": -2.608, "Q_barn": 0.199, "natural_abundance_percent": 10.0, "tests_on_radicals": {"with s-like spin": {"all_electron_a_in_HSE06_MHz": -177, "VASP's_error_percent": {"HSE06": 0, "r²SCAN": -6, "PBEsol": 0}}, "VASP's_error_in_b_in_HSE06_percent": 1}}, "²⁹Si": {"I": "1/2", "γ/2π_MHz/T": -8.465, "natural_abundance_percent": 4.6832, "tests_on_radicals": {"with s-like spin": {"all_electron_a_in_HSE06_MHz": -416, "VASP's_error_percent": {"HSE06": 1, "r²SCAN": -5, "PBEsol": 2}}, "with pure p spin": {"all_electron_a_in_HSE06_MHz": -145, "VASP's_error_percent": {"HSE06": 3, "r²SCAN": -15, "PBEsol": 8}}, "VASP's_error_in_b_in_HSE06_percent": -1}}, "¹³C": {"I": "1/2", "γ/2π_MHz/T": 10.708, "natural_abundance_percent": 1.07, "tests_on_radicals": {"with s-like spin": {"all_electron_a_in_HSE06_MHz": 288, "VASP's_error_percent": {"HSE06": 1, "r²SCAN": 9, "PBEsol": 5}}, "with pure p spin": {"all_electron_a_in_HSE06_MHz": 83.2, "VASP's_error_percent": {"HSE06": 5, "r²SCAN": 40, "PBEsol": 19}}, "VASP's_error_in_b_in_HSE06_percent": 3}}}, "about_the_shells": "No symmetry was imposed on the runs. The approximate point group has those of the crystal's operations that keep the nearby atoms within 0.07 Å (0.2 Å in a flexible network, if its bonds match), and the main spins and their couplings within 15%, in HSE06 or on a mesh if one was run. Spins and tensors are averaged over it, since the supercell and its k-point often have less symmetry than the defect. Where they split like nuclei by more than that, the group found is too low. A shell is the nuclei of one element that lie about as far from the defect's middle and whose principal values match within about 5% of the largest, by symmetry or by chance. Its values are their mean, and its place, neighbours and axis are those of one of them. Only the defect's own atoms, those with the most spin and the most strongly coupled are given, and none that lies nearly as close to the defect's image in the next cell. The values are for one frozen structure, whose spin can be gathered on fewer atoms than ESR finds. A real centre that hops or tunnels between like distortions shows their average, and one on another of the host's sites may differ.", "approximate_point_group": "Cs", "shells": [{"nucleus": "¹⁷O", "count": 1, "role": "the defect's own", "place_Å": "0.00 -1.01 -0.19", "from_the_nearest_atom_with_the_most_spin_Å": 2.59, "neighbours": "2 Si at 1.75 Å and 1 Mg at 2.05 Å", "spin_on_each_atom": {"HSE06": 0.032, "DD-PBE0": 0.032, "r²SCAN": 0.031, "PBEsol": 0.031, "PBEsol on the mesh": 0.033}, "spin_in_its_sphere_in_HSE06": {"s": 0.006, "p": 0.014}, "isotropic_a_MHz": {"HSE06": -52.7, "DD-PBE0": -52.8, "r²SCAN": -51.8, "PBEsol": -53.5, "PBEsol on the mesh": -56.7}, "core's_part_of_a_in_HSE06_MHz": 1.46, "axial_b_MHz": {"HSE06": -3.01, "DD-PBE0": -2.95, "r²SCAN": -3.0, "PBEsol": -2.79, "PBEsol on the mesh": -2.8}, "principal_values_in_HSE06_MHz": [-58.8, -49.8, -49.7], "axis_of_b_in_HSE06": "0.00 -0.09 1.00", "quadrupole_coupling_eQVzz/h_MHz": {"HSE06": -4.82, "DD-PBE0": -4.74, "r²SCAN": -4.72, "PBEsol": -4.47, "PBEsol on the mesh": -4.47}, "η_in_HSE06": 0.62}, {"nucleus": "²⁵Mg", "count": 1, "role": "the defect's own", "place_Å": "0.00 1.01 0.19", "from_the_nearest_atom_with_the_most_spin_Å": 3.42, "neighbours": "1 O at 2.05 Å and 3 C at 2.07 to 2.10 Å", "spin_on_each_atom": {"HSE06": 0.003, "DD-PBE0": 0.003, "r²SCAN": 0.002, "PBEsol": 0.004, "PBEsol on the mesh": 0.004}, "isotropic_a_MHz": {"HSE06": -0.8, "DD-PBE0": -0.84, "r²SCAN": -0.74, "PBEsol": -1.0, "PBEsol on the mesh": -1.03}, "axial_b_MHz": {"HSE06": -0.09, "DD-PBE0": -0.09, "r²SCAN": -0.08, "PBEsol": -0.1, "PBEsol on the mesh": -0.09}, "principal_values_in_HSE06_MHz": [-0.98, -0.72, -0.71], "axis_of_b_in_HSE06": "0.00 0.45 0.89", "quadrupole_coupling_eQVzz/h_MHz": {"HSE06": 13.7, "DD-PBE0": 13.5, "r²SCAN": 13.6, "PBEsol": 13.0, "PBEsol on the mesh": 13.0}, "η_in_HSE06": 0.22}, {"nucleus": "²⁹Si", "count": 1, "role": "the one with the most spin in HSE06", "place_Å": "0.00 -0.73 -2.76", "neighbours": "3 C at 1.84 Å", "spin_on_each_atom": {"HSE06": 0.353, "DD-PBE0": 0.339, "r²SCAN": 0.356, "PBEsol": 0.292, "PBEsol on the mesh": 0.299}, "spin_in_its_sphere_in_HSE06": {"s": 0.014, "p": 0.156, "d": 0.006}, "isotropic_a_MHz": {"HSE06": -105, "DD-PBE0": -94.9, "r²SCAN": -138, "PBEsol": -81.2, "PBEsol on the mesh": -77.5}, "axial_b_MHz": {"HSE06": -52.2, "DD-PBE0": -50.5, "r²SCAN": -51.5, "PBEsol": -44.3, "PBEsol on the mesh": -45.8}, "principal_values_in_HSE06_MHz": [-209, -52.8, -52.8], "axis_of_b_in_HSE06": "0.00 -0.01 1.00"}, {"nucleus": "²⁹Si", "count": 1, "place_Å": "0.00 1.04 -4.81", "from_the_nearest_atom_with_the_most_spin_Å": 2.7, "neighbours": "4 C at 1.89 to 1.90 Å", "spin_on_each_atom": {"HSE06": 0.06, "DD-PBE0": 0.059, "r²SCAN": 0.058, "PBEsol": 0.055, "PBEsol on the mesh": 0.054}, "spin_in_its_sphere_in_HSE06": {"s": 0.004, "p": 0.003, "d": 0.015}, "isotropic_a_MHz": {"HSE06": -37.6, "DD-PBE0": -37.7, "r²SCAN": -35.3, "PBEsol": -38.3, "PBEsol on the mesh": -35.3}, "axial_b_MHz": {"HSE06": -1.62, "DD-PBE0": -1.59, "r²SCAN": -1.68, "PBEsol": -1.47, "PBEsol on the mesh": -1.49}, "principal_values_in_HSE06_MHz": [-40.8, -36.4, -35.6], "axis_of_b_in_HSE06": "0.00 0.89 0.45"}, {"nucleus": "²⁹Si", "count": 2, "place_Å": "-1.53 -1.62 -4.82", "from_the_nearest_atom_with_the_most_spin_Å": 2.72, "neighbours": "4 C at 1.88 to 1.90 Å", "spin_on_each_atom": {"HSE06": 0.056, "DD-PBE0": 0.055, "r²SCAN": 0.054, "PBEsol": 0.051, "PBEsol on the mesh": 0.051}, "spin_in_its_sphere_in_HSE06": {"s": 0.004, "p": 0.002, "d": 0.013}, "isotropic_a_MHz": {"HSE06": -32.2, "DD-PBE0": -32.5, "r²SCAN": -30.4, "PBEsol": -34.5, "PBEsol on the mesh": -29.0}, "axial_b_MHz": {"HSE06": -1.32, "DD-PBE0": -1.32, "r²SCAN": -1.33, "PBEsol": -1.3, "PBEsol on the mesh": -1.27}, "principal_values_in_HSE06_MHz": [-34.8, -31.1, -30.6], "axis_of_b_in_HSE06": "0.82 0.47 -0.34"}, {"nucleus": "¹³C", "count": 1, "place_Å": "0.00 2.82 -5.43", "from_the_nearest_atom_with_the_most_spin_Å": 4.45, "neighbours": "4 Si at 1.88 to 1.90 Å", "spin_on_each_atom": {"HSE06": 0.022, "DD-PBE0": 0.022, "r²SCAN": 0.022, "PBEsol": 0.022, "PBEsol on the mesh": 0.021}, "spin_in_its_sphere_in_HSE06": {"s": 0.004, "p": 0.011}, "isotropic_a_MHz": {"HSE06": 28.2, "DD-PBE0": 28.4, "r²SCAN": 29.3, "PBEsol": 29.2, "PBEsol on the mesh": 27.4}, "core's_part_of_a_in_HSE06_MHz": -1.52, "axial_b_MHz": {"HSE06": 1.94, "DD-PBE0": 1.95, "r²SCAN": 1.98, "PBEsol": 1.9, "PBEsol on the mesh": 1.81}, "principal_values_in_HSE06_MHz": [32.1, 26.3, 26.2], "axis_of_b_in_HSE06": "0.00 0.78 -0.63"}, {"nucleus": "¹³C", "count": 2, "place_Å": "3.08 -2.52 -5.43", "from_the_nearest_atom_with_the_most_spin_Å": 4.45, "neighbours": "4 Si at 1.88 to 1.89 Å", "spin_on_each_atom": {"HSE06": 0.018, "DD-PBE0": 0.018, "r²SCAN": 0.019, "PBEsol": 0.018, "PBEsol on the mesh": 0.019}, "spin_in_its_sphere_in_HSE06": {"s": 0.003, "p": 0.009}, "isotropic_a_MHz": {"HSE06": 23.8, "DD-PBE0": 23.8, "r²SCAN": 24.6, "PBEsol": 23.9, "PBEsol on the mesh": 25.2}, "core's_part_of_a_in_HSE06_MHz": -1.31, "axial_b_MHz": {"HSE06": 1.69, "DD-PBE0": 1.68, "r²SCAN": 1.71, "PBEsol": 1.63, "PBEsol on the mesh": 1.63}, "principal_values_in_HSE06_MHz": [27.1, 22.1, 22.0], "axis_of_b_in_HSE06": "0.70 -0.36 -0.62"}, {"nucleus": "¹³C", "count": 1, "place_Å": "0.00 -4.29 -2.91", "from_the_nearest_atom_with_the_most_spin_Å": 3.57, "neighbours": "4 Si at 1.88 to 1.90 Å", "spin_on_each_atom": {"HSE06": 0.003, "DD-PBE0": 0.003, "r²SCAN": 0.003, "PBEsol": 0.004, "PBEsol on the mesh": 0.004}, "spin_in_its_sphere_in_HSE06": {"s": 0.002}, "isotropic_a_MHz": {"HSE06": 14.6, "DD-PBE0": 15.7, "r²SCAN": 14.8, "PBEsol": 19.2, "PBEsol on the mesh": 17.8}, "core's_part_of_a_in_HSE06_MHz": 0.43, "axial_b_MHz": {"HSE06": 0.26, "DD-PBE0": 0.25, "r²SCAN": 0.24, "PBEsol": 0.22, "PBEsol on the mesh": 0.27}, "principal_values_in_HSE06_MHz": [15.2, 14.4, 14.3], "axis_of_b_in_HSE06": "0.00 0.99 -0.10"}], "agreement_between_methods": {"about": "Each is against HSE06. The overlap is 1 − Σ|s − s′|/Σ(|s| + |s′|) over all atoms, and is 1 where their spins are the same. The counts and the mean are over the shells above that have a principal value of 5 MHz or more in HSE06, and the mean is of the changes' sizes, in the principal value whose axis lies nearest to that of HSE06's largest.", "DD-PBE0": {"overlap_of_the_atoms'_spins": 0.98, "shells_with_the_same_sign_of_a": "7 of 7", "same_strongest_shell": true, "mean_change_in_the_largest_principal_value_percent": 2}, "r²SCAN": {"overlap_of_the_atoms'_spins": 0.98, "shells_with_the_same_sign_of_a": "7 of 7", "same_strongest_shell": true, "mean_change_in_the_largest_principal_value_percent": 5}, "PBEsol": {"overlap_of_the_atoms'_spins": 0.92, "shells_with_the_same_sign_of_a": "7 of 7", "same_strongest_shell": true, "mean_change_in_the_largest_principal_value_percent": 8}}, "host_crystal": {"space_group": "P6_3mc", "primitive_cell_Å": ["3.0779 0.0000 0.0000", "-1.5390 2.6655 0.0000", "0.0000 0.0000 10.0772"], "supercell_matrix": [[0, 4, 0], [2, -1, -1], [-5, -2, 0]], "nearest_image_Å": 12.3}, "run_times": ["a rough start in PBEsol or PBEsol+U, an HSE06 relaxation, and the couplings in HSE06 and then in the three other methods, and in PBEsol on a mesh, in VASP (160 atoms): 2,771 s on 16 vCPUs (AMD EPYC)."]}